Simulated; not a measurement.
{"formula": "Pd3Au12In", "space_group": "P4/mmm", "property": "Bader charges", "method": {"name": "r²SCAN, with Bader's analysis of the density", "program": "our DFT code", "known_error": "In our tests on over 100 crystals, our DFT code's and VASP's mean charges of an element differed by 0.01 e in the median, and by about 0.3 e at most, in perchlorates, where our DFT code's match a calculation with all the electrons."}, "notes": ["Sites are numbered by element in the order of the structure's list, and are given only where an element's atoms differ by 0.05 e or more.", "A Bader charge is not an oxidation state: in a salt it's usually smaller, and in an alloy it also counts how the atoms share the space.", "Our own script averages the atoms' charges, and gives any maximum of the density on a bond between two like atoms of a non-metal or metalloid to those atoms.", "Electrons between the atoms, as in an electride, count as an atom's unless the density has a maximum there.", "The values leave out spin–orbit coupling."], "values": {"mean_charges_e": {"Pd": 0.08, "Au": -0.1, "In": 0.96}, "charges_of_unlike_sites_e": {"Au1": -0.02, "Au2": -0.3, "Au3": -0.03, "Au4": -0.04, "Au5": -0.16}, "mean_basin_volumes_Å3": {"Pd": 15.4, "Au": 17.8, "In": 15.0}}, "structure": {"cell": {"a": 4.143, "c": 16.029}, "sites": [["Pd", "1a", 0, 0, 0], ["Pd", "2g", 0, 0, 0.2463], ["Au", "1c", 0.5, 0.5, 0], ["Au", "1d", 0.5, 0.5, 0.5], ["Au", "2h", 0.5, 0.5, 0.2453], ["Au", "4i", 0, 0.5, 0.1229], ["Au", "4i", 0, 0.5, 0.3695], ["In", "1b", 0, 0, 0.5]], "relaxed_in": "r²SCAN", "starting_structure": "a calculated one from the Alexandria database"}, "ground_state": {"method": "r²SCAN", "program": "our DFT code", "energy_above_hull_meV_per_atom": 43, "magnetic_order": "none"}, "run_times": {"this_property": ["Our DFT code, r²SCAN single point with Bader charges (16 atoms, 768 k-points): 49 s on 16 vCPUs (Intel Xeon)."]}}